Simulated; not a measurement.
{"formula": "Cs3Sn2I2Cl5", "space_group": "I4/mmm", "property": "refractive index and optical absorption", "method": {"name": "r²SCAN+rVV10 by independent particles, moved to HSE06's gap, without excitons, local fields, phonons or spin–orbit coupling", "program": "dft", "known_error": "In our tests on 54 crystals with direct gaps over 1.2 eV, it missed the refractive index measured below the gap by 3% on average, while Abbe numbers were about a quarter too high, and absorption near the edge was often only half the measured."}, "notes": ["If p, d or f levels of I form a band edge, spin–orbit coupling mixes them, which can shrink the spread between polarisations.", "The onsets share the error of HSE06's gap. In our tests on 31 oxides and halides of Zn, Cd, Ga, In, Ge, Sn or Sb, HSE06's gap was nearly always narrower than the measured one, by 0.55 eV on average.", "If this is a halide perovskite, its gap with the coupling is far too narrow: in our tests by 0.5 eV with germanium, and in static cubic cells by 1.1 to 2.1 with tin and 1.5 with lead.", "Coordinates of k are in the reciprocal axes of the conventional cell.", "The remaining notes are on the crystal's structure and ground state.", "The gap of a halide in r²SCAN+rVV10 is typically 25 to 35% too narrow, by our tests.", "With spin–orbit coupling a gap in r²SCAN+rVV10 is usually too narrow, so it needn't be nearer the real one than the gap without."], "caution": "Some of these results are doubtful; see the notes after them.", "values": {"refractive_index_at_long_wavelengths": 2.11, "electronic_permittivity": 4.47, "refractive_index_at_589_nm": 2.3, "refractive_index_at_589_nm_by_polarisation": {"across c": 2.29, "along c": 2.35}, "birefringence_at_long_wavelengths": 0.016, "birefringence_at_589_nm": 0.061, "abbe_number": null, "onset_of_direct_absorption_at_1_per_μm_eV": 1.79, "onset_above_band_gap_eV": 0.0, "onset_of_direct_absorption_at_10_per_μm_eV": 2.55, "direct_absorption_at_589_nm_per_μm": 5.2, "efficiency_of_an_ideal_solar_cell_0.5_μm_thick_by_direct_absorption_percent": 27.0}, "structure": {"cell": {"a": 5.537, "c": 29.621}, "sites": [["Cs", "2a", 0, 0, 0], ["Cs", "4e", 0, 0, 0.171], ["Sn", "4e", 0, 0, 0.4066], ["I", "4e", 0, 0, 0.3001], ["Cl", "2b", 0, 0, 0.5], ["Cl", "8g", 0, 0.5, 0.0882]], "relaxed_in": "r²SCAN+rVV10", "starting_structure": "a calculated one from the Alexandria database"}, "ground_state": {"method": "r²SCAN+rVV10", "program": "dft", "energy_above_hull_meV_per_atom": 8, "magnetic_order": "none"}, "notes_on_the_results": {"notes": ["Every transition is moved up by 0.36 eV, which makes the least direct gap 1.79 eV, as in HSE06. That is also its band gap.", "The transition across r²SCAN+rVV10's least direct gap, at the zone-boundary point k = (0.5, 0.5, 0), is allowed: its Kane energy 2|p|²/m is 2.71 eV, as a mean over polarisations (4.1 across c and 0.00 along c). Another strong transition lies only 0.06 eV higher, and isn't counted.", "Some polarisation reaches 1 per μm at 1.79 eV, and at 2.40 eV all of them do, a spread of 0.61 eV. By axis, it is first reached at 1.79 eV across c and 2.40 eV along c.", "Up to 9 eV, the mean ε₂, smoothed by 0.1 eV, has peaks of 3.3 at 3.8 eV and 3.6 at 7.2 eV.", "Light of 589 nm lies above the direct gap, so the index there is the real part of a complex one, which we haven't tested and which can change fast with the wavelength. The mean index rises by 0.0869 from 656 to 486 nm, for an Abbe number of 15.0, which doesn't count, since the crystal absorbs at or near those wavelengths.", "Sunlight (AM1.5G) offers 19.9 mA/cm² above the band gap of 1.79 eV, of which a film 500 nm thick on a mirror, with no reflection at its front, absorbs 19.7. With only the radiative loss of a perfect absorber with that gap, a film's efficiency would be 27.0%.", "Spin–orbit coupling, which is left out, narrows the least direct gap by 0.22 eV, and may move the onsets by as much. The absorption at 589 nm could then be much stronger."]}, "run_times": {"this_property": ["HSE06 single point with band energies (12 atoms, 49 k-points, bands at 2 k-points): 20 s on 16 vCPUs (AMD EPYC).", "r²SCAN+rVV10 single point with independent-particle optics (12 atoms, 49 k-points, 139 bands, k·p interpolation between the k-points): 56 s on 4 vCPUs (AMD EPYC).", "r²SCAN+rVV10 single point with independent-particle optics (12 atoms, 49 k-points, 1 k-point for the optics, 21 empty bands): 36 s on 4 vCPUs (AMD EPYC).", "Together these used 11 vCPU-minutes."]}}